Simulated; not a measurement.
{"formula": "Sr3Mn2Cu2As4", "space_group": "P-3m1", "property": "band gap", "method": {"name": "HSE06, without phonons or spin–orbit coupling", "program": "dft", "known_error": "In our tests on 44 magnetic insulators of 3d metals, HSE06 missed the measured gap, mostly an edge of absorption, by 0.7 eV on average, and was usually too wide."}, "notes": ["HSE06 can hold up moments and open a false gap in a compound that is really a metal, as many with one d electron or a mixed valence are.", "The remaining notes are on the crystal's structure and ground state.", "A non-collinear magnetic order, of which none was calculated, may be lower.", "r²SCAN can choose the wrong magnetic order, or give one to a crystal that really has none."], "caution": "The crystal's structure or ground state is in some doubt; see the notes after the results.", "structure": {"cell": {"a": 4.264, "c": 15.852}, "sites": [["Sr", "1a", 0, 0, 0], ["Sr", "2c", 0, 0, 0.2693], ["Mn", "2d", "1/3", "2/3", 0.4468], ["Cu", "2d", "1/3", "2/3", 0.8647], ["As", "2d", "1/3", "2/3", 0.1347], ["As", "2d", "1/3", "2/3", 0.6056]], "relaxed_in": "r²SCAN", "starting_structure": "a calculated one from the Alexandria database"}, "values": {"band_gap_eV": 0.62, "gap_type": "indirect", "valence_top_at": "Γ", "conduction_bottom_at": "M", "least_direct_gap_eV": 1.27, "least_direct_gap_at": "Γ"}, "ground_state": {"method": "r²SCAN", "program": "dft", "energy_above_hull_meV_per_atom": 0, "band_gap_eV": 0.15, "magnetic_order": "antiferromagnetic"}, "notes_on_the_results": {"notes": ["The remaining notes are on the crystal's structure and ground state.", "Calculated moments can open a gap as narrow as this crystal's in one that is really a metal, as r²SCAN's do in TaSe₂, though a real gap may also be wider."]}, "run_times": {"this_property": ["HSE06 single point with band energies (11 atoms, 36 k-points, bands at 2 k-points, spin-polarised): 3.0 min on 16 vCPUs (Intel Xeon).", "HSE06 single point (11 atoms, 36 k-points, spin-polarised): 64 s on 16 vCPUs (Intel Xeon).", "Together these used 64 vCPU-minutes."]}}